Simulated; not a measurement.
{"formula": "K2Ca6Si4O15", "space_group": "P2/c", "property": "point defect", "of": {"defect": "interstitial Si"}, "method": {"name": "HSE06 supercell at one k-point, with the atoms held where r²SCAN left them after a search in PBEsol, and corrected for its size", "program": "VASP 6.6.1, with our DFT code for the band gap and the permittivities, and pydefect 0.10.1 for the correction"}, "notes": ["Charges from +4 to −4 were calculated, in a supercell of 108 atoms whose images lie 9.2 Å apart. There, at one mean-value k-point, away from Γ, VASP relaxed 30 defect structures with PBEsol, and then, with r²SCAN, the best at each charge that the defect held. A relaxation stops, often at its first step in the second functional, once it is predicted to gain under 4 meV more in the first or 8 meV in the second, and that gain is counted. One that runs out of steps may have up to 50 meV left. The size correction (after Kumagai and Oba) uses a static permittivity of 8.8 to 10.5 by axis.", "Only its likeliest places were calculated, so a lower one may have been missed. Only the nearest neighbours are listed, so longer bonds may be left out.", "The remaining notes are on the crystal's structure and ground state.", "The gap in r²SCAN is typically 20 to 30% too narrow, by our tests."], "caution": "Some of these results are doubtful; see the notes after them.", "values": {"host_band_gap_eV": 6.66, "stable_charges": [4, 2, 0, -2, -4], "transition_levels": [{"charges": "+4/+2", "above_valence_band_eV": 2.35, "below_conduction_band_eV": 4.31}, {"charges": "+2/0", "above_valence_band_eV": 4.41, "below_conduction_band_eV": 2.25}, {"charges": "0/-2", "above_valence_band_eV": 4.7, "below_conduction_band_eV": 1.96}, {"charges": "-2/-4", "above_valence_band_eV": 6.46, "below_conduction_band_eV": 0.2}]}, "structure": {"cell": {"a": 7.381, "b": 5.544, "c": 17.156, "beta": 90.33}, "sites": [["K", "4g", 0.0265, 0.2474, 0.417], ["Ca", "2e", 0, 0.7034, 0.25], ["Ca", "2f", 0.5, 0.6505, 0.25], ["Ca", "4g", 0.2455, 0.261, 0.5909], ["Ca", "4g", 0.4898, 0.2342, 0.4194], ["Si", "4g", 0.2241, 0.2114, 0.2369], ["Si", "4g", 0.2673, 0.2492, 0.9341], ["O", "2e", 0, 0.2574, 0.25], ["O", "4g", 0.0726, 0.252, 0.8876], ["O", "4g", 0.2464, 0.072, 0.7156], ["O", "4g", 0.2751, 0.0256, 0.9979], ["O", "4g", 0.2732, 0.3903, 0.1646], ["O", "4g", 0.2935, 0.4937, 0.9867], ["O", "4g", 0.3224, 0.3141, 0.3129], ["O", "4g", 0.4473, 0.2075, 0.8806]], "relaxed_in": "r²SCAN", "starting_structure": "a calculated one from the Open Quantum Materials Database"}, "ground_state": {"method": "r²SCAN", "program": "our DFT code", "energy_above_hull_meV_per_atom": 0, "magnetic_order": "none"}, "notes_on_the_results": {"notes": ["VASP then ran HSE06 on nine of the defect's structures and on the perfect cell, with the atoms held. Those are the states that were stable in r²SCAN or might become so, and the hybrid hasn't tested any other charge. The valence-band top is the perfect cell's highest level, moved by r²SCAN's step from its k-point to the true top, and the gap of 6.7 eV is HSE06's by our DFT code.", "As the Fermi level rises through the gap, the defect's charge goes from +4 to +2, then 0, then −2, then −4. (+4/+2) lies 2.35 eV above the valence-band top and 4.31 eV below the conduction-band bottom. It takes more than one electron at once (negative U), and there the charge +3 lies 0.28 eV higher. (+2/0) lies 4.41 eV above the valence-band top and 2.25 eV below the conduction-band bottom. It takes more than one electron at once (negative U), and there the charge +1 lies 0.78 eV higher. (0/−2) lies 4.70 eV above the valence-band top and 1.96 eV below the conduction-band bottom. It takes more than one electron at once (negative U), and there the charge −1 lies 0.38 eV higher. (−2/−4) lies 6.46 eV above the valence-band top and 0.20 eV below the conduction-band bottom. It takes more than one electron at once (negative U), and there the charge −3 lies 0.57 eV higher.", "Counting from the valence-band top, the study from r²SCAN's energies, in the same gap, has (+4/+2) at 2.30 eV; (+2/0) at 4.36 eV; (0/−2) at 4.61 eV; (−2/−4) at 6.44 eV.", "At a charge of +2, it has 3 O at 1.70 to 1.75 Å, and 2 O atoms have moved 0.8 to 1.0 Å off their sites. At a charge of 0, it has 2 O at 1.62 to 1.92 Å, and 2 O atoms have moved 0.9 to 1.1 Å off their sites. At a charge of +4, it has 6 O at 1.82 to 1.87 Å, and one Ca atom has moved 1.0 Å away from it. At a charge of −2, it has 1 O at 1.71 Å, and one O atom has moved 1.9 Å away from it. At a charge of −4, it has 3 Si at 2.34 to 3.14 Å and 4 Ca at 2.75 to 3.16 Å, and 2 O atoms have moved 1.9 to 2.1 Å off their sites.", "That near the conduction-band bottom, and at so high a charge, (−2/−4) may not lie in the gap at all, given the error of the correction for the cell's size.", "In the study in r²SCAN, the last electron at a charge of −4 is bound hardly more deeply, if at all, than one that traps itself in the perfect crystal, which gains 0.37 eV with its self-interaction avoided. So it may belong or pass to the host, and that charge may not be stable. HSE06 often makes so wide a gap too narrow, by a few tenths of an eV or, in the widest, by over 2 eV, so levels may lie further from one edge or both than is given, and one just inside the true gap may be missed."], "on_the_method": {"known_error": "This sort of defect wasn't checked systematically, but donors' levels deeper than 0.1 eV were 0.3 eV from measured ones on average, and anion vacancies' 0.5 eV."}}, "run_times": {"this_property": ["Our DFT code, r²SCAN single point (54 atoms, 12 k-points): 25 s on 4 vCPUs (AMD EPYC).", "Our DFT code, HSE06 single point with band energies (54 atoms, 8 k-points, bands at 3 k-points): 7.2 min on 16 vCPUs (AMD EPYC).", "Our DFT code, r²SCAN single point with band energies (54 atoms, 24 k-points, bands at 4 k-points): 17 s on 16 vCPUs (AMD EPYC).", "Our DFT code, r²SCAN DFPT Γ-point phonons, permittivity and Born charges with their ground state (54 atoms, 12 k-points, further k-points of its own for the field's response): 3.1 min on 16 vCPUs (AMD EPYC).", "pydefect, finite-size charge corrections, 42 runs: 2 to 4 s each on 4 vCPUs, summing to 2.1 min.", "Its runs, timed or not, include those on the perfect crystal, and the semilocal search for the defect's structures."]}}